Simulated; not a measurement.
{"formula": "Ga7S10", "space_group": "R32", "property": "electronic permittivity and Born charges", "method": {"name": "HSE06 perturbation theory, with the ions held, on the structure from r²SCAN", "program": "dft", "known_error": "In our tests of HSE06 on 19 crystals without moments, the electronic permittivity was typically 2% from the measured one, and at worst 35% too low."}, "notes": ["The indices and the reflectance, at normal incidence, hold well below the gap and above the vibrations, and the polarisability is by Clausius and Mossotti's relation. A single permittivity is a mean over directions, and the single index and the reflectance follow from the mean electronic permittivity. The principal indices are listed lowest first, and the birefringence is their spread.", "Tensors have x along a and y in the plane of a and b, and a Born tensor is that of the atom at its site's listed position, with a row for each direction of the field. An element's sites are numbered in the structure's order.", "The structure's stability wasn't tested in HSE06.", "The remaining notes are on the crystal's structure and ground state.", "The gap in r²SCAN is typically 20 to 30% too narrow, by our tests."], "structure": {"cell": {"a": 12.852, "c": 16.15}, "sites": [["Ga", "6c", 0, 0, 0.0759], ["Ga", "18f", 0.0073, 0.4177, 0.7498], ["Ga", "18f", 0.0781, 0.1937, 0.2732], ["S", "6c", 0, 0, 0.3257], ["S", "9d", 0.5796, 0, 0], ["S", "9e", 0.1835, 0, 0.5], ["S", "18f", 0.0322, 0.4632, 0.3889], ["S", "18f", 0.0638, 0.8754, 0.1338]], "relaxed_in": "r²SCAN", "starting_structure": "a guess, made by putting other elements into another crystal's structure, and relaxing or resizing it with learned potentials"}, "values": {"electronic_permittivity": 5.04, "refractive_index": 2.24, "principal_refractive_indices": [2.212, 2.212, 2.307], "birefringence": 0.094, "reflectance_below_the_gap": 0.147, "electronic_polarisability_Å3_per_formula_unit": 52.7, "electronic_permittivity_tensor": [[4.89, 0, 0], [0, 4.89, 0], [0, 0, 5.32]], "born_charges_e": [{"site": "Ga1", "mean": 2.01, "tensor": [[2.07, -0.74, 0], [0.74, 2.07, 0], [0, 0, 1.89]]}, {"site": "Ga2", "mean": 2.43, "tensor": [[1.72, 0.32, 0.4], [0.01, 2.57, 0.54], [-0.38, 0.35, 2.98]]}, {"site": "Ga3", "mean": 2.65, "tensor": [[2.08, -0.34, 0.16], [-0.21, 3.07, 0.36], [-0.23, 0.41, 2.8]]}, {"site": "S1", "mean": -1.89, "tensor": [[-2.33, 0.18, 0], [-0.18, -2.33, 0], [0, 0, -1.0]]}, {"site": "S2", "mean": -1.63, "tensor": [[-1.19, 0, 0], [0, -2.2, -0.94], [0, -0.93, -1.49]]}, {"site": "S3", "mean": -1.39, "tensor": [[-0.99, 0, 0], [0, -1.23, 0.31], [0, 0.51, -1.96]]}, {"site": "S4", "mean": -1.73, "tensor": [[-1.6, -0.44, -0.24], [-0.47, -1.66, -0.15], [-0.29, 0.15, -1.92]]}, {"site": "S5", "mean": -1.88, "tensor": [[-2.37, 0.28, -0.16], [0.09, -0.85, 0.25], [-0.2, 0.16, -2.43]]}]}, "ground_state": {"method": "r²SCAN", "program": "dft", "energy_above_hull_meV_per_atom": 5, "magnetic_order": "none"}, "run_times": {"this_property": ["HSE06 single point (34 atoms, 2×2×2 k-mesh): 38 s on 16 vCPUs (AMD EPYC).", "HSE06 DFPT permittivity and Born charges with their ground state (34 atoms, 2×2×2 k-mesh, further k-points of its own for the field's response): 4.0 min on 32 vCPUs (AMD EPYC).", "Together these used 2.3 vCPU-hours."]}}